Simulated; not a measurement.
{"formula": "Ba4Ru3O10", "space_group": "Cmce", "property": "band gap", "method": {"name": "HSE06, without phonons or spin–orbit coupling", "program": "dft", "known_error": "In our one test on a magnet of a 4d or 5d metal HSE06's gap was about 2 eV wider than the measured one, and in 44 magnetic insulators of 3d metals it missed by 0.7 eV on average."}, "notes": ["Coordinates of k are in the reciprocal axes of the conventional cell.", "The remaining notes are on the crystal's structure and ground state.", "r²SCAN can choose the wrong magnetic order, or give one to a crystal that really has none."], "caution": "Some of these results are doubtful; see the notes after them.", "values": {"band_gap_eV": 1.59, "gap_type": "direct", "valence_top_at": "Γ", "conduction_bottom_at": "Γ", "least_direct_gap_eV": 1.59}, "structure": {"cell": {"a": 5.779, "b": 13.271, "c": 13.104}, "sites": [["Ba", "8f", 0, 0.0352, 0.3619], ["Ba", "8f", 0, 0.2385, 0.111], ["Ru", "4a", 0, 0, 0], ["Ru", "8f", 0, 0.1241, 0.8509], ["O", "8e", 0.25, 0.3776, 0.25], ["O", "8f", 0, 0.0338, 0.1533], ["O", "8f", 0, 0.2319, 0.3537], ["O", "16g", 0.2295, 0.1114, 0.9638]], "relaxed_in": "r²SCAN", "starting_structure": "a calculated one from the Materials Project"}, "ground_state": {"method": "r²SCAN", "program": "dft", "energy_above_hull_meV_per_atom": 0, "band_gap_eV": 0.44, "magnetic_order": "antiferromagnetic"}, "notes_on_the_results": {"notes": ["The valence bands are as high at a point near k = (0.17, 0.5, 0), to within 0.01 eV.", "HSE06 can hold up moments and open a false gap in a compound of a 4d or 5d metal that is really a metal, as many ruthenates and molybdates are.", "The remaining notes are on the crystal's structure and ground state.", "The ground state leaves out spin–orbit coupling, which is strong on Ru, and can change or remove the moments, and with them the order and any gap."]}, "run_times": {"this_property": ["HSE06 single point with band energies (34 atoms, 24 k-points, bands at 4 k-points, spin-polarised): 11 min on 32 vCPUs (Intel Xeon)."]}}